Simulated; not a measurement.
{"formula": "Mg2Pt5B", "space_group": "I4mm", "property": "electron–phonon coupling and superconductivity", "method": {"name": "Harmonic phonons and their coupling to the electrons by linear response in PBEsol, with spin–orbit coupling, and then the isotropic Eliashberg equations, with an assumed μ* of 0.13, the conventional value (arXiv:cond-mat/9604124), which we take at the phonons' root mean square energy", "program": "dft", "known_error": "In our tests on 11 heavy superconductors it gave 0.4 to 3.4 times the measured transition temperatures, and typically 0.8 times."}, "notes": ["The mesh of phonons stands for a supercell 11 Å wide. The electrons' smearing of 0.4 eV, with which the phonons were calculated, can hide a weak charge-density wave. For the sums over the Fermi surface, the phonons and their coupling were interpolated onto a much denser mesh.", "A transition temperature of zero means that none was found down to 0.1 K.", "It's in PBEsol since we don't run r²SCAN's linear response with spin–orbit coupling."], "caution": "Some of these results are doubtful; see the notes after them.", "values": {"electron_phonon_coupling_lambda": 0.21, "lambda_by_the_element_that_moves": {"Mg": 0.02, "Pt": 0.18, "B": 0.01}, "three_lowest_branches_share_of_lambda_percent": 31, "most_strongly_coupled_share_of_the_zone_that_gives_half_of_lambda_percent": 43, "superconducting_temperature_K": 0.0, "superconducting_temperature_at_other_mu_star_K": {"0.10": 0, "0.16": 0}, "superconducting_temperature_anisotropic_K": 0.0, "sommerfeld_coefficient_with_phonon_enhancement_mJ_per_K2_per_mol_of_formula_units": 9.2, "states_of_both_spins_at_fermi_level_per_eV_per_atom": 0.4, "plasma_energy_eV": 3.8, "root_mean_square_fermi_speed_1e6_m_per_s": 0.47, "coupling_weighted_logarithmic_mean_phonon_energy_meV": 12, "coupling_weighted_root_mean_square_phonon_energy_meV": 22, "lambda_times_mean_square_phonon_energy_meV2": 100, "phonon_energy_below_which_half_of_lambda_lies_meV": 11, "highest_phonon_energy_meV": 88}, "structure": {"cell": {"a": 5.604, "c": 8.042}, "sites": [["Mg", "4b", 0, 0.5, 0], ["Pt", "2a", 0, 0, 0.0081], ["Pt", "8c", 0.242, 0.242, 0.2506], ["B", "2a", 0, 0, 0.7439]], "relaxed_in": "r²SCAN", "starting_structure": "a calculated one from the Alexandria database"}, "ground_state": {"method": "r²SCAN", "program": "dft", "energy_above_hull_meV_per_atom": 34, "magnetic_order": "none"}, "notes_on_the_results": {"notes": ["The values aren't for the structure given, but for the one to which it relaxes again in PBEsol without spin–orbit coupling, where its volume is 1.3% smaller.", "The density of states is averaged over much less than 0.1 eV, and a mean over that range differs from it.", "With an eighth of the points on the mesh for the Fermi surface, λ comes out 1% higher. The full mesh's density of states is within 3% of the converged one. The phonons' own mesh wasn't refined."]}, "run_times": {"this_property": ["PBEsol single point, 2 runs (8 atoms): 6 s (75 k-points) and 18 s (9×9×9 k-mesh) on 4 vCPUs (Intel Xeon).", "PBEsol relaxation (8 atoms, 7×7×7 k-mesh, 6 steps): 21 s on 4 vCPUs (Intel Xeon).", "PBEsol+SOC DFPT electron–phonon coupling with its ground state, Boltzmann resistivity and Eliashberg equations (8 atoms, 6×6×6 k-mesh, 2×2×2 q-mesh, 16×16×16 fine k- and q-mesh): 29 min on 60 vCPUs (Intel Xeon).", "Together these used 30 vCPU-hours."]}}